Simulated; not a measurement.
{"title": "In(CH₃)₃(g) + H* → In(CH₃)₂* + CH₄(g), at a surface P atom on H-covered InP(001)-2×2", "sort": "exchange with a surface group", "process": "epitaxy on InP from the vapour, or its doping, pretreatment or contamination", "equation": "In(CH₃)₃(g) + H* → In(CH₃)₂* + CH₄(g)", "surface": "H-covered InP(001)-2×2: rows of P dimers. One atom of each dimer bears H. The site is a surface P atom. In the equation, * marks a group on the surface.", "molecules": ["trimethylindium"], "series": [{"series": "exchange with a surface group, as the reaction changes (crystal: InP; face: (001)-2×2; cover of the other sites: H; at a surface P atom)", "what_changes": "the reaction", "here": "In(CH₃)₃(g) + H* → In(CH₃)₂* + CH₄(g)"}, {"series": "exchange with a surface group, as the crystal changes (reaction: In(CH₃)₃(g) + H* → In(CH₃)₂* + CH₄(g); face: (001)-2×2; cover of the other sites: H; at a surface P atom)", "what_changes": "the crystal", "here": "InP"}], "method": {"slab": "The slab has 7 atomic layers, and was built at the bulk's r²SCAN+rVV10 lattice constants. Its lowest two layers are held, as is the underside's ending of H on three dangling bonds in four. The top's reconstruction and cover were chosen, and weren't tested against others. For this record DFT relaxed all but the 28 held atoms of the slab's 72 (In₂₄P₃₂H₁₆), in a periodic cell of 11.77 by 11.77 Å at 90° (1.39 nm²) that is 27.5 Å high.", "dft": "Plane-wave PAW DFT in our DFT code, with a cutoff of 510 eV (around which the plane waves fade out), a 2×2 mesh of k-points shifted from Γ by 0.5 and 0.5 of a step, Gaussian smearing of 0.02 eV and a dipole correction. Each gas is one molecule in a box, at the same cutoff. Structures were converged on r²SCAN+rVV10's own forces, to 0.03 eV/Å unless a doubt says otherwise, by our optimiser, in which a learned potential only chooses the next point. Each energy is then a single point with a search for lower electronic states, magnetic ones included. The values in HSE06-D3(BJ), rev-vdW-DF2, RPBE and ωB97M-V are such single points on r²SCAN+rVV10's structures, and not those methods' own minima or saddles. RPBE has no dispersion term, so can put a state that dispersion binds, as it does a large adsorbed molecule, far too high.", "search": "Paths were searched with the potential PET-MAD (PET-MAD-S 1.6, learned from r²SCAN without spin), with D3(BJ) added. From 3 choices of reacting atoms it relaxed 112 poses with the bonds half made, tried to climb from 16 of them to saddles, and drove the bonds from 10 other starts, and found 16 paths, repeats included. A first search, which drew the gas to the group's own site, gave a higher path. This one drew it to the bare atoms beside that site. 3 of the lowest paths were then tried in DFT. The record gives one that runs downhill from the gas if there is one, and otherwise the lowest, preferring those without side reactions. Each saddle has a negative curvature in DFT, and was followed down on both sides. A lower path, or another reaction altogether, may exist. Any barrier between the gas and the path's start wasn't searched for in DFT.", "zero_point_terms": "They are harmonic, from the vibrations of 20 atoms at and around the reacting bonds, with all the others held. Each is for r²SCAN+rVV10's own states, and needn't suit a method whose value is between others.", "warnings": "The optimiser's points go through the program's interface for dynamics, which can warn of a trajectory's energy whenever the search jumps to an unrelated structure. A real change of electronic state at a given structure shows against its single point, and is then listed as a doubt."}, "known_errors": ["This sort of step hasn't been checked against measurements. Where 17 of our saddles' energies from the gas were set against experiments, mostly for small molecules on silicon and metals, r²SCAN+rVV10 was off by 0.38 eV on average (70% of their mean size), and too low in 16. On the same structures the error was 0.30 eV (55%) in rev-vdW-DF2, 0.28 eV (51%) in RPBE.", "In 94 random steps of this kind, a second search with two to four times the tries found a path more than 0.1 eV lower, or one with no barrier, in 6, where barriers averaged 1.0 eV. Six slower ones hadn't ended, and neither search can find a mechanism that wasn't among its routes.", "On our structures, mostly of non-metals, VASP's single points repeated 133 of r²SCAN+rVV10's barriers to 0.008 eV on average (1% of their mean size), and 159 reaction energies to 0.012 eV (1%). A finer k-mesh moved such values by under 0.01 eV on average (under 1%), and by 0.17 eV at most.", "Energies are electronic ones, extrapolated to no smearing, with no zero-point, thermal or entropy terms and no spin–orbit coupling. They hold for this slab and coverage, and the slab's size wasn't varied for this case."], "reacting_bonds": {"site_and_mechanism": "the molecule's C atom bonds to the surface group's H atom, and the rest of the molecule stays on the surface", "bonds_to_form": ["C74–H71"], "bonds_to_break": ["In73–C74", "P4–H71"], "pairs_that_the_search_drew_together": ["In73–P5"]}, "outcome": "One saddle was found on the path.", "values": [{"quantity": "barrier", "definition": "The energy of the saddle less that of the path's start.", "eV": {"r²SCAN+rVV10": 0.84, "HSE06-D3(BJ)": 0.9, "rev-vdW-DF2": 0.79, "RPBE": 0.6, "ωB97M-V": 1.17}, "agreement": "The slab's 4 methods with dispersion span 0.38 eV, or 45% of r²SCAN+rVV10's value.", "zero_point_term_to_add_eV": {"r²SCAN+rVV10": -0.06}}, {"quantity": "saddle's energy from the gas", "definition": "The energy of the saddle less that of the reactants apart. It's negative where the saddle lies below the gas's level.", "eV": {"r²SCAN+rVV10": -0.17, "HSE06-D3(BJ)": -0.27, "rev-vdW-DF2": -0.06, "RPBE": 0.61, "ωB97M-V": 0.13}, "agreement": "The slab's 4 methods with dispersion disagree on the sign, and span 0.40 eV, or 235% of r²SCAN+rVV10's value. RPBE, without dispersion, has the opposite sign to r²SCAN+rVV10.", "zero_point_term_to_add_eV": {"r²SCAN+rVV10": -0.02}}, {"quantity": "reverse barrier", "definition": "The energy of the saddle less that of the path's end.", "eV": {"r²SCAN+rVV10": 1.74, "HSE06-D3(BJ)": 1.8, "rev-vdW-DF2": 1.7, "RPBE": 1.61, "ωB97M-V": 1.96}, "agreement": "The slab's 4 methods with dispersion span 0.26 eV, or 15% of r²SCAN+rVV10's value.", "zero_point_term_to_add_eV": {"r²SCAN+rVV10": -0.14}}, {"quantity": "adsorption energy", "definition": "The energy of the path's start less that of the reactants apart. It's negative where the gas binds, before it reacts. Only places near the reacting sites were searched.", "eV": {"r²SCAN+rVV10": -1.01, "HSE06-D3(BJ)": -1.16, "rev-vdW-DF2": -0.85, "RPBE": 0.0, "ωB97M-V": -1.03}, "agreement": "The slab's 4 methods with dispersion agree on the sign, and span 0.31 eV, or 31% of r²SCAN+rVV10's value.", "zero_point_term_to_add_eV": {"r²SCAN+rVV10": 0.03}}, {"quantity": "reaction energy", "definition": "The energy of the products apart less that of the reactants apart. It's negative where the step releases energy. The surface after was relaxed from this path's end, and may not be in its lowest form.", "eV": {"r²SCAN+rVV10": -1.68, "HSE06-D3(BJ)": -1.8, "rev-vdW-DF2": -1.56, "RPBE": -1.16, "ωB97M-V": -1.56}, "agreement": "The slab's 4 methods with dispersion agree on the sign, and span 0.24 eV, or 14% of r²SCAN+rVV10's value. RPBE, without dispersion, has the same sign as r²SCAN+rVV10.", "zero_point_term_to_add_eV": {"r²SCAN+rVV10": 0.09}}, {"quantity": "reaction energy to the lowest product found", "definition": "The same equation's energy, to the lowest product of a separate search over sites and conformers, which a learned potential proposed and DFT relaxed. The only path that was found to it lay higher. This case's series take this value. Its route or site, before it relaxed: the product of the first search's path. In it P4 is bonded to P5, In14, In12 and In73; In73 is bonded to C78, C82, P4 and P6. It's the lower of the two in r²SCAN+rVV10, but in RPBE the product of the plain reaction energy lies lower.", "eV": {"r²SCAN+rVV10": -1.75, "HSE06-D3(BJ)": -1.84, "rev-vdW-DF2": -1.63, "RPBE": -1.08, "ωB97M-V": -1.59}, "agreement": "The slab's 4 methods with dispersion agree on the sign, and span 0.25 eV, or 14% of r²SCAN+rVV10's value. RPBE, without dispersion, has the same sign as r²SCAN+rVV10."}, {"quantity": "reaction energy before anything leaves", "definition": "The energy of the path's end less that of the reactants apart.", "eV": {"r²SCAN+rVV10": -1.91, "HSE06-D3(BJ)": -2.07, "rev-vdW-DF2": -1.76, "RPBE": -1.0, "ωB97M-V": -1.83}, "agreement": "The slab's 4 methods with dispersion agree on the sign, and span 0.31 eV, or 16% of r²SCAN+rVV10's value. RPBE, without dispersion, has the same sign as r²SCAN+rVV10.", "zero_point_term_to_add_eV": {"r²SCAN+rVV10": 0.11}}, {"quantity": "desorption energy of what leaves", "definition": "The energy of the products apart less that of the path's end. It includes the surface's relaxation afterwards, and no barrier to it was searched for.", "eV": {"r²SCAN+rVV10": 0.23, "HSE06-D3(BJ)": 0.27, "rev-vdW-DF2": 0.19, "RPBE": -0.16, "ωB97M-V": 0.27}, "agreement": "The slab's 4 methods with dispersion agree on the sign, and span 0.08 eV, or 35% of r²SCAN+rVV10's value. RPBE, without dispersion, has the opposite sign to r²SCAN+rVV10.", "zero_point_term_to_add_eV": {"r²SCAN+rVV10": -0.03}}], "rate_constants": {"about": "log₁₀ of rates in s⁻¹ over one saddle at one site, by harmonic transition-state theory. Each takes its method's energies, and r²SCAN+rVV10's quantum vibrations of the atoms that the zero-point terms cover, with those under 50 cm⁻¹ raised to that. The spread is that of the methods with dispersion. It isn't the whole error, since tunnelling, other paths, anharmonic motion and the other atoms' entropy are left out. None is given where a barrier is too low for the theory, or from a molecule that the method binds by under 3kT. They haven't been checked against measurements, and aren't rates of growth or etching.", "tables": [{"of": "From the gas over the saddle. It's for a free site and an ideal gas at 1 Torr, and holds while adsorbed molecules mostly desorb again. None is given where they would mostly fill the site.", "rates": [{"celsius": 400, "log10_per_second": {"r²SCAN+rVV10": 1.1, "HSE06-D3(BJ)": 1.8, "rev-vdW-DF2": 0.2, "RPBE": -4.7, "ωB97M-V": -1.2}, "spread_in_decades": 3.0}, {"celsius": 550, "log10_per_second": {"r²SCAN+rVV10": 1.0, "HSE06-D3(BJ)": 1.6, "rev-vdW-DF2": 0.3, "RPBE": -3.8, "ωB97M-V": -0.9}, "spread_in_decades": 2.5}, {"celsius": 700, "log10_per_second": {"r²SCAN+rVV10": 0.9, "HSE06-D3(BJ)": 1.4, "rev-vdW-DF2": 0.3, "RPBE": -3.1, "ωB97M-V": -0.7}, "spread_in_decades": 2.1}]}, {"of": "From the path's start over the saddle. The molecule can desorb instead, so this doesn't rank gases by how readily they react.", "rates": [{"celsius": 400, "log10_per_second": {"r²SCAN+rVV10": 6.5, "HSE06-D3(BJ)": 6.1, "rev-vdW-DF2": 6.9, "RPBE": null, "ωB97M-V": 4.1}, "spread_in_decades": 2.8}, {"celsius": 550, "log10_per_second": {"r²SCAN+rVV10": 7.6, "HSE06-D3(BJ)": 7.2, "rev-vdW-DF2": 7.9, "RPBE": null, "ωB97M-V": 5.6}, "spread_in_decades": 2.3}, {"celsius": 700, "log10_per_second": {"r²SCAN+rVV10": 8.3, "HSE06-D3(BJ)": 8.0, "rev-vdW-DF2": 8.6, "RPBE": null, "ωB97M-V": 6.7}, "spread_in_decades": 1.9}]}, {"of": "Backwards from the path's end over the saddle. The molecule can desorb instead, so this doesn't rank gases by how readily they react.", "rates": [{"celsius": 400, "log10_per_second": {"r²SCAN+rVV10": -1.6, "HSE06-D3(BJ)": -2.1, "rev-vdW-DF2": null, "RPBE": null, "ωB97M-V": -3.3}}, {"celsius": 550, "log10_per_second": {"r²SCAN+rVV10": null, "HSE06-D3(BJ)": 0.2, "rev-vdW-DF2": null, "RPBE": null, "ωB97M-V": -0.8}}]}]}, "states": {"about": "All of these are r²SCAN+rVV10's, unless a key names another method. An atom's number is its place in the cell, and a bonded neighbour is any atom within about 1.3 times the sum of the covalent radii, which at a saddle can be a mere contact. Energies count from the surface before the step, with any arriving gas far away. An imaginary wavenumber is from DFT's curvature along a direction that the optimiser's model gave, so its size is a lower limit. Stiff vibrations are the harmonic ones above 1300 cm⁻¹, of the atoms around the reacting bonds alone. Bader's charges are left out where their basins were doubtful, and on a slab with covalent bonds between like atoms, where their signs can mislead. Löwdin's are on another scale, and are too positive by the electrons that their orbitals miss, as their mean shows. A slab's gap and edges are those of the whole thin slab at its k-points, surface states and underside included, so they aren't the material's own. Those points omit Γ, so they can overstate even the slab's gap, and serve only to compare states. Where a molecule has no bound empty level, its LUMO is a state of its box. The dipole is the whole cell's, and is positive where its positive end is on top.", "in_order": [{"state": "the surface before the step", "is": "a minimum", "lengths_Å": {"P4–H71": 1.42}, "stiff_vibrations_per_cm": [2395], "bonded_neighbours_Å": {"P4": "H71 1.42, P5 2.24, In14 2.64, In12 2.64", "P5": "P4 2.24, In16 2.57, In13 2.57", "H71": "P4 1.42"}, "loewdin_charges_e": {"P4": 0.06, "P5": -0.22, "H71": 0.06, "mean of all atoms": 0.03}, "gap_eV": {"r²SCAN+rVV10": 1.47, "HSE06-D3(BJ)": 1.91}, "band_edges_from_the_vacuum_eV": {"r²SCAN+rVV10": {"highest_filled": -5.06, "lowest_empty": -3.59}, "HSE06-D3(BJ)": {"highest_filled": -5.31, "lowest_empty": -3.4}}, "dipole_e_Å": -0.2}, {"state": "the arriving gas", "is": "a molecule of InC₃H₉", "lengths_Å": {"In73–C74": 2.17}, "bonded_neighbours_Å": {"In73": "C82 2.17, C78 2.17, C74 2.17", "C74": "H76 1.09, H77 1.09, H75 1.09, In73 2.17"}, "loewdin_charges_e": {"In73": 1.01, "C74": -0.81, "mean of all atoms": 0.03}, "homo_lumo_gap_eV": {"r²SCAN+rVV10": 4.76, "HSE06-D3(BJ)": 5.4}}, {"state": "the path's start", "is": "a minimum", "energy_eV": -1.01, "lengths_Å": {"C74–H71": 3.84, "In73–C74": 2.17, "P4–H71": 1.42, "In73–P5": 2.75}, "bonded_neighbours_Å": {"P4": "H71 1.42, P5 2.23, In14 2.64, In12 2.65", "P5": "P4 2.23, In13 2.56, In16 2.56, In73 2.75", "H71": "P4 1.42", "In73": "C74 2.17, C82 2.18, C78 2.22, P5 2.75", "C74": "H77 1.09, H75 1.09, H76 1.09, In73 2.17"}, "loewdin_charges_e": {"P4": 0.06, "P5": -0.15, "H71": 0.06, "In73": 0.79, "C74": -0.79, "mean of all atoms": 0.03}, "gap_eV": {"r²SCAN+rVV10": 1.51, "HSE06-D3(BJ)": 1.97}, "dipole_e_Å": -0.39}, {"state": "the saddle", "is": "a saddle", "energy_eV": -0.17, "lengths_Å": {"C74–H71": 1.54, "In73–C74": 2.37, "P4–H71": 1.64, "In73–P5": 2.67}, "angles_deg": {"In73–C74–H71": 75, "P4–H71–C74": 172}, "imaginary_wavenumber_per_cm": 925, "bonded_neighbours_Å": {"P4": "H71 1.64, P5 2.23, In12 2.60, In14 2.60", "P5": "P4 2.23, In16 2.57, In13 2.57, In73 2.67", "H71": "P4 1.64", "In73": "C82 2.17, C78 2.17, C74 2.37, P5 2.67", "C74": "H76 1.09, H77 1.09, H75 1.10, In73 2.37"}, "loewdin_charges_e": {"P4": -0.09, "P5": -0.15, "H71": 0.14, "In73": 0.82, "C74": -0.78, "mean of all atoms": 0.03}, "gap_eV": {"r²SCAN+rVV10": 1.47, "HSE06-D3(BJ)": 1.91}, "dipole_e_Å": -0.21}, {"state": "the path's end", "is": "a minimum", "energy_eV": -1.91, "lengths_Å": {"C74–H71": 1.09, "In73–C74": 4.69, "P4–H71": 4.51, "In73–P5": 2.68}, "bonded_neighbours_Å": {"P4": "P5 2.27, In14 2.60, In12 2.60, In73 2.64", "P5": "P4 2.27, In16 2.57, In13 2.57, In73 2.68", "H71": "C74 1.09", "In73": "C78 2.16, C82 2.16, P4 2.64, P5 2.68", "C74": "H77 1.09, H75 1.09, H76 1.09, H71 1.09"}, "loewdin_charges_e": {"P4": -0.17, "P5": -0.17, "H71": 0.18, "In73": 0.73, "C74": -0.63, "mean of all atoms": 0.03}, "gap_eV": {"r²SCAN+rVV10": 1.48, "HSE06-D3(BJ)": 1.92}, "dipole_e_Å": 0.01, "other_bonds_since_the_reactants": "P4–In73 formed"}, {"state": "the surface after the step", "is": "a minimum", "lengths_Å": {"In73–P5": 2.68}, "bonded_neighbours_Å": {"P4": "P5 2.27, In14 2.60, In12 2.61, In73 2.64", "P5": "P4 2.27, In16 2.57, In13 2.57, In73 2.68", "In73": "C82 2.15, C78 2.15, P4 2.64, P5 2.68"}, "loewdin_charges_e": {"P4": -0.17, "P5": -0.17, "In73": 0.74, "mean of all atoms": 0.03}, "gap_eV": {"r²SCAN+rVV10": 1.47, "HSE06-D3(BJ)": 1.91}, "band_edges_from_the_vacuum_eV": {"r²SCAN+rVV10": {"highest_filled": -4.82, "lowest_empty": -3.35}, "HSE06-D3(BJ)": {"highest_filled": -5.08, "lowest_empty": -3.17}}, "dipole_e_Å": -0.02, "other_bonds_since_the_reactants": "P4–In73 formed"}, {"state": "the leaving gas", "is": "a molecule of CH₄", "lengths_Å": {"C74–H71": 1.09}, "bonded_neighbours_Å": {"H71": "C74 1.09", "C74": "H76 1.09, H71 1.09, H75 1.09, H77 1.09"}, "loewdin_charges_e": {"H71": 0.21, "C74": -0.65, "mean of all atoms": 0.04}, "homo_lumo_gap_eV": {"r²SCAN+rVV10": 9.73, "HSE06-D3(BJ)": 10.18}}]}, "structures": {"about": "Positions in Å of the reacting groups and the atoms that hold them, with the vacuum along +z. The slab is periodic in its plane, so two bonded atoms may be printed a cell apart. The minima and saddles are r²SCAN+rVV10's.", "the path's start": "P4 6.68 5.19 15.45; P5 5.10 6.75 15.65; In12 5.68 3.03 14.29; In13 3.18 5.85 14.23; In14 8.82 6.21 14.28; In16 6.04 8.68 14.25; H71 6.95 4.93 16.82; In73 3.91 7.49 18.01; C74 4.03 5.67 19.20; H75 3.37 5.73 20.06; H76 3.73 4.80 18.60; H77 5.05 5.51 19.56; C78 2.03 7.89 16.89; H79 1.32 8.44 17.52; H80 2.28 8.50 16.02; H81 1.54 6.97 16.55; C82 5.04 9.32 18.39; H83 6.08 9.09 18.63; H84 5.02 9.95 17.50; H85 4.61 9.89 19.21", "the saddle": "P4 6.72 5.15 15.57; P5 5.15 6.72 15.62; In12 5.73 3.10 14.31; In13 3.17 5.82 14.24; In14 8.77 6.16 14.31; In16 6.07 8.68 14.24; H71 6.60 5.08 17.20; In73 5.10 6.69 18.29; C74 6.46 4.80 18.71; H75 6.14 5.04 19.73; H76 6.09 3.79 18.51; H77 7.56 4.80 18.75; C78 3.11 6.04 18.87; H79 2.88 6.33 19.89; H80 2.36 6.48 18.21; H81 3.05 4.95 18.79; C82 6.27 8.41 18.91; H83 7.30 8.29 18.57; H84 5.86 9.32 18.49; H85 6.27 8.50 20.00", "the path's end": "P4 6.73 5.14 15.62; P5 5.13 6.75 15.66; In12 5.74 3.10 14.33; In13 3.18 5.82 14.26; In14 8.75 6.14 14.33; In16 6.06 8.67 14.24; H71 11.12 5.00 16.61; In73 5.98 5.87 18.04; C74 10.41 4.51 17.27; H75 9.94 5.27 17.91; H76 9.64 4.02 16.68; H77 10.92 3.77 17.88; C78 4.46 4.58 18.85; H79 4.77 4.18 19.82; H80 3.55 5.16 18.99; H81 4.26 3.76 18.17; C82 7.37 7.28 18.91; H83 8.15 7.52 18.19; H84 6.84 8.19 19.19; H85 7.83 6.85 19.80"}, "run_times": ["relaxations with the learned potential PET-MAD and D3(BJ) (72 atoms): 21 s on 8 vCPUs (AMD EPYC).", "search for the step's paths with the learned potential PET-MAD and D3(BJ), 2 runs (85 atoms): 1,239 to 1,478 s each on 16 vCPUs (AMD EPYC, Intel Xeon).", "r²SCAN+rVV10 relaxation in our DFT code, with the learned potential PET-MAD choosing the steps, 11 runs (72 to 85 atoms): 38 to 673 s each on 16 vCPUs (AMD EPYC, Intel Xeon).", "r²SCAN+rVV10 single point in our DFT code, with a search for lower electronic states, 17 runs (72 to 85 atoms): 74 to 332 s each on 16 vCPUs (AMD EPYC, Intel Xeon).", "r²SCAN+rVV10 relaxation of a molecule in our DFT code, with the learned potential PET-MAD choosing the steps, 3 runs (5 to 13 atoms): 17 to 29 s each on 8 vCPUs (AMD EPYC, AMD EPYC 9755).", "r²SCAN+rVV10 single point of a molecule in our DFT code, with a search for lower electronic states, 3 runs (5 to 13 atoms): 18 to 26 s each on 8 vCPUs (AMD EPYC, AMD EPYC 9755).", "r²SCAN+rVV10 search for saddles and their ends in our DFT code, with the learned potential PET-MAD choosing the steps, 2 runs (85 atoms): 764 to 2,160 s each on 16 vCPUs (AMD EPYC, Intel Xeon).", "rev-vdW-DF2 single point of a molecule in our DFT code, with a search for lower electronic states, 3 runs (5 to 13 atoms): 14 to 21 s each on 8 vCPUs (AMD EPYC, AMD EPYC 9755).", "RPBE single point of a molecule in our DFT code, with a search for lower electronic states, 3 runs (5 to 13 atoms): 8 to 12 s each on 8 vCPUs (AMD EPYC, AMD EPYC 9755).", "HSE06-D3(BJ) single point of a molecule in our DFT code, with a search for lower electronic states, 3 runs (5 to 13 atoms): 15 to 28 s each on 8 vCPUs (AMD EPYC, AMD EPYC 9755).", "ωB97M-V single point of a molecule in our DFT code, with a search for lower electronic states, 3 runs (5 to 13 atoms): 29 to 71 s each on 8 vCPUs (AMD EPYC, AMD EPYC 9755).", "rev-vdW-DF2 single point in our DFT code, with a search for lower electronic states, 2 runs (72 to 80 atoms): 45 to 58 s each on 16 vCPUs (AMD EPYC).", "RPBE single point in our DFT code, with a search for lower electronic states, 2 runs (72 to 80 atoms): 36 to 113 s each on 16 vCPUs (AMD EPYC, Intel Xeon).", "HSE06-D3(BJ) single point in our DFT code, with a search for lower electronic states (72 atoms): 21 s on one H200.", "ωB97M-V single point in our DFT code, with a search for lower electronic states (72 atoms): 55 s on one H200.", "rev-vdW-DF2 single points on 4 structures in our DFT code, with a search for lower electronic states, 2 runs (85 atoms): 332 to 502 s each on 16 vCPUs (AMD EPYC, Intel Xeon).", "RPBE single points on 4 structures in our DFT code, with a search for lower electronic states, 2 runs (85 atoms): 247 to 282 s each on 16 vCPUs (AMD EPYC, Intel Xeon).", "HSE06-D3(BJ) single points on 4 structures in our DFT code, with a search for lower electronic states, 2 runs (85 atoms): 2,552 to 4,180 s each on 16 vCPUs (AMD EPYC, Intel Xeon).", "ωB97M-V single points on 4 structures in our DFT code, with a search for lower electronic states, 2 runs (85 atoms): 7,897 to 9,997 s each on 16 vCPUs (AMD EPYC).", "r²SCAN+rVV10 force constants by finite differences in our DFT code, 10 runs (72 to 85 atoms): 269 to 5,060 s each on 16 vCPUs (AMD EPYC, Intel Xeon).", "r²SCAN+rVV10 force constants by finite differences in our DFT code, 3 runs (5 to 13 atoms): 62 to 400 s each on 8 vCPUs (AMD EPYC, AMD EPYC 9755).", "search for the lowest product with the learned potential PET-MAD and D3(BJ) (85 atoms): 147 s on 16 vCPUs (Intel Xeon).", "HSE06-D3(BJ) single point in our DFT code, with a search for lower electronic states (80 atoms): 19 s on one H100.", "ωB97M-V single point in our DFT code, with a search for lower electronic states (80 atoms): 58 s on one H100."]}